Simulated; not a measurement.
{"formula": "Na2RuOsO6", "space_group": "P2_1/c", "property": "refractive index and optical absorption", "method": {"name": "r²SCAN by independent particles, moved to HSE06's gap, without excitons, local fields, phonons or spin–orbit coupling", "program": "dft", "known_error": "In our test on PbTe, whose gap spin–orbit coupling nearly closes, this method falsely made it a solar cell of 28% efficiency."}, "notes": ["Spin–orbit coupling, which is left out, may change the gap and this spectrum.", "The onsets share the error of HSE06's gap. In our one test on a magnet of a 4d or 5d metal HSE06's gap was about 2 eV wider than the measured one, and in 44 magnetic insulators of 3d metals it missed by 0.7 eV on average.", "Coordinates of k are in the reciprocal axes of the conventional cell.", "The remaining notes are on the crystal's structure and ground state.", "The magnetic orders were compared without spin–orbit coupling, which is strong on Ru and Os, and can change which is lowest.", "r²SCAN can choose the wrong magnetic order, or give one to a crystal that really has none."], "caution": "Some of these results are doubtful; see the notes after them.", "structure": {"cell": {"a": 5.294, "b": 5.363, "c": 9.208, "beta": 125.05}, "sites": [["Na", "4e", 0.2401, 0.0411, 0.7499], ["Ru", "2a", 0, 0, 0], ["Os", "2d", 0.5, 0, 0.5], ["O", "4e", 0.1655, 0.2062, 0.4577], ["O", "4e", 0.2545, 0.709, 0.4581], ["O", "4e", 0.3347, 0.013, 0.2516]], "relaxed_in": "r²SCAN", "starting_structure": "a calculated one from the Open Quantum Materials Database"}, "values": {"refractive_index_at_long_wavelengths": 4.3, "electronic_permittivity": 18.5, "refractive_index_at_589_nm": 1.64, "refractive_index_at_589_nm_by_polarisation": {"along b": 1.69, "at 11° from a": 1.58, "at 25° from c": 1.64}, "birefringence_at_long_wavelengths": 0.064, "birefringence_at_589_nm": 0.107, "abbe_number": null, "onset_of_direct_absorption_at_1_per_μm_eV": 0.94, "onset_above_band_gap_eV": 0.06, "onset_of_direct_absorption_at_10_per_μm_eV": 1.16, "direct_absorption_at_589_nm_per_μm": 41, "efficiency_of_an_ideal_solar_cell_0.5_μm_thick_by_direct_absorption_percent": 27.3}, "ground_state": {"method": "r²SCAN", "program": "dft", "energy_above_hull_meV_per_atom": 7, "magnetic_order": "ferrimagnetic"}, "notes_on_the_results": {"notes": ["Spin–orbit coupling takes much of r²SCAN's gap, so this spectrum, which lacks it, may be far from the real one.", "Every transition is moved up by 0.78 eV, which makes the least direct gap 0.93 eV, as in HSE06. The band gap in HSE06 is 0.87 eV, and without phonons nothing is absorbed between the two.", "The transition across r²SCAN's least direct gap, at a point near k = (0.24, 0.24, −0.17), is weak: its Kane energy 2|p|²/m is 0.03 eV, as a mean over polarisations. The first transition at that point whose mean Kane energy is 1 eV or more lies 2.57 eV higher.", "The polarisations' onsets lie close together: their spread, from where one reaches 1 per μm to where all do, is 0.04 eV.", "Up to 8 eV, the mean ε₂, smoothed by 0.1 eV, has peaks of 44 at 1.4 eV, 8.7 at 2.8 eV, 9.1 at 4.3 eV and 4.2 at 7.7 eV.", "Light of 589 nm lies above the direct gap, so the index there is the real part of a complex one, which we haven't tested and which can change fast with the wavelength. The mean index rises by 0.8613 from 656 to 486 nm, for an Abbe number of 0.7, which doesn't count, since the crystal absorbs at or near those wavelengths.", "Sunlight (AM1.5G) offers 52.1 mA/cm² above the band gap of 0.87 eV, of which a film 500 nm thick on a mirror, with no reflection at its front, absorbs 50.6 by direct transitions. With only the radiative loss of a perfect absorber with that gap, a film's efficiency would be 27.3%. That is as uncertain as the absorption near the edge.", "The shift exceeds the gap that it corrects, so the strength of the absorption near the edge is uncertain. Where that absorption is strong, the index is uncertain too, even at long wavelengths. In a magnet one shift for all transitions is crude, and those within an ion's own shell, which colour many such crystals, are missing. If p, d or f levels of Os form a band edge, spin–orbit coupling mixes them, which can brighten a weak or forbidden transition, though not one that parity forbids.", "HSE06 can hold up moments and open a false gap in a compound of a 4d or 5d metal that is really a metal, as many ruthenates and molybdates are.", "The remaining notes are on the crystal's structure and ground state.", "Without a U, the gap in r²SCAN of a compound with moments on an open d shell can be several times too narrow."]}, "run_times": {"this_property": ["HSE06 single point with band energies, 3 runs (20 atoms, 36 k-points, spin-polarised): from 76 s (bands at 13 k-points) to 76 s (bands at 15 k-points) on 16 vCPUs (Intel Xeon), summing to 3.8 min.", "PBEsol+U single point (20 atoms, 12 k-points, spin-polarised): 14 s on 4 vCPUs (Intel Xeon).", "HSE06 single point (20 atoms, 36 k-points, spin-polarised): 54 s on 16 vCPUs (Intel Xeon).", "r²SCAN single point with independent-particle optics (20 atoms, 420 k-points, 210-point k-mesh for the optics, 157 bands, k·p interpolation between the k-points, spin-polarised): 2.2 min on 16 vCPUs (Intel Xeon).", "r²SCAN single point with independent-particle optics (20 atoms, 420 k-points, 1 k-point for the optics, 43 empty bands, spin-polarised): 1.9 min on 16 vCPUs (Intel Xeon).", "Together these used 2.4 vCPU-hours."]}}